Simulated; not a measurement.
{"formula": "CaYAl", "space_group": "P6_3/mmc", "property": "plasma frequency and Fermi velocity", "method": {"name": "r²SCAN", "program": "The DFT code and BoltzTraP2 26.3.1", "known_error": "In our tests on 28 metals, its plasma frequencies missed the measured ones by 13% in the median and were mostly too high, most of all in the magnets Fe and FeSn, at 1.7 and 2.6 times the measured."}, "notes": ["BoltzTraP2 interpolated the bands from 640 irreducible k-points. The sums over the Fermi surface are at 300 K, without spin–orbit coupling. The plasma frequency is Drude's, unscreened. All electrons are taken to have one mean free path λ, which isn't calculated. Correlations that make electrons heavier are left out."], "values": {"plasma_frequency_eV": 1.6, "rms_fermi_velocity_1e5_m_per_s": 3.54, "resistivity_times_mean_free_path_1e-16_ohm_m2": 73.2, "lowest_plasma_frequency_eV": 1.41, "highest_plasma_frequency_eV": 1.93, "resistivity_times_mean_free_path_along_best_axis_1e-16_ohm_m2": 51.3, "resistivity_times_mean_free_path_along_worst_axis_1e-16_ohm_m2": 93.1}, "structure": {"cell": {"a": 5.308, "c": 6.759}, "sites": [["Ca", "2a", 0, 0, 0], ["Y", "2c", "1/3", "2/3", 0.25], ["Al", "2d", "1/3", "2/3", 0.75]], "relaxed_in": "r²SCAN", "starting_structure": "a calculated one from the Alexandria database"}, "ground_state": {"method": "r²SCAN", "program": "dft", "energy_above_hull_meV_per_atom": 36, "magnetic_order": "none"}, "notes_on_the_results": {"notes": ["The plasma frequency is 1.41 eV in the ab plane and 1.93 along c, with a root mean square of 1.60. On their own k-mesh, these sums have 0.21 states per eV and atom at the Fermi level.", "The resistivity times λ is 93.1 × 10⁻¹⁶ Ω m² in the ab plane and 51.3 along c, with a harmonic mean of 73.2."]}, "run_times": {"this_property": ["r²SCAN single point with band energies, 2 runs (6 atoms, 384 k-points): 8 s (bands at 48 k-points) and 9 s (bands at 120 k-points) on 4 vCPUs (AMD EPYC).", "r²SCAN single point with band energies, 5 runs (6 atoms, 384 k-points): from 6 s (bands at 264 k-points) to 9 s (bands at 640 k-points) on 16 vCPUs (AMD EPYC), summing to 39 s.", "BoltzTraP2, band interpolation and Boltzmann transport, 4 runs (6 atoms, 4 bands): from 2 s (48 irreducible k-points) to 5 s (640 irreducible k-points) on 4 vCPUs (Intel Xeon), summing to 13 s.", "Together these used 12 vCPU-minutes."]}}